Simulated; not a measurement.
{"formula": "Ba2InTcO6", "space_group": "Fm-3m", "property": "magnetic ordering temperature, exchange couplings and magnons", "method": {"name": "r²SCAN linear response, with a classical Monte Carlo", "program": "The DFT code and UppASD 6.0.2"}, "notes": ["These values belong to the calculated collinear order, which may well not be the real one, and another order would have others.", "The spins are turned slightly, with all the electrons free to relax, and the energy is mapped on E = −Σ J e·e over pairs of unit vectors, so a positive J favours parallel spins.", "The Curie–Weiss temperature is much rougher than an ordering temperature, and can have the wrong sign where couplings compete.", "A coupling's neighbours are the number of such pairs that an atom of its first site has, on average.", "The remaining notes are on the crystal's structure and ground state.", "Without a U, r²SCAN can turn an insulating oxide or halide with moments into a metal.", "r²SCAN can give a metal moments that are too large, or that the real one lacks, and can choose the wrong order."], "caution": "Some of these results are doubtful; see the notes after them.", "values": {"curie_temperature_K": 217, "mean_field_temperature_K": 274, "curie_weiss_temperature_K": 274, "model_keeps_the_order": true, "magnon_bandwidth_meV": 95, "spin_wave_stiffness_meV_Å2": 381, "exchange_stiffness_pJ_per_m": 2.2, "mean_spins_with_what_they_induce_μB": {"Tc": 2.0}, "chief_couplings": [{"pair": "Tc–Tc", "distance_Å": 5.82, "neighbours": 12, "J_meV": 5.93}, {"pair": "Tc–Tc", "distance_Å": 8.23, "neighbours": 6, "J_meV": 0.39}, {"pair": "Tc–Tc", "distance_Å": 10.08, "neighbours": 24, "J_meV": -0.12}]}, "structure": {"cell": {"a": 8.231}, "sites": [["Ba", "8c", 0.25, 0.25, 0.25], ["In", "4a", 0, 0, 0], ["Tc", "4b", 0.5, 0.5, 0.5], ["O", "24e", 0.2612, 0, 0]], "relaxed_in": "r²SCAN", "starting_structure": "a calculated one from the Alexandria database"}, "ground_state": {"method": "r²SCAN", "program": "dft", "energy_above_hull_meV_per_atom": 0, "magnetic_order": "ferromagnetic"}, "notes_on_the_results": {"notes": ["An oxide or a halide without a gap is often a false metal, whose couplings can be far from the real crystal's.", "In this calculation it is a metal.", "All of one atom's couplings add up to: Tc +70.8 meV. The model fades them out between 12 and 24 Å, and each sum is of the faded ones, though the chief couplings are given whole.", "In the model this order is stable against every small turn, so no spiral, canting or other order lies lower.", "The magnons are from linear spin-wave theory without anisotropy. The higher magnons would be broadened by the electrons' spin flips.", "The response is on a k-mesh of 729 points, with a smearing of 0.1 eV.", "A metal's distant couplings converge slowly. In our test on 142 metals of up to 16 atoms, by the force theorem, a k-mesh 1.5 times as fine, with the couplings faded out by 36 Å, changed the mean-field temperature by a median 1%. It changed those stiffnesses and magnon speeds that we would give as values by a median 3%, and one in ten by over 14%, and it reversed the order's stability against small turns in 9 of the metals.", "The remaining notes are on the crystal's structure and ground state.", "The Tc ions lie on a symmetry axis and, by a rough count from the net moment, may have their d level partly filled. Uniform strains that split it led to no clearly lower state, but no run started from a Jahn–Teller distortion that alternates from ion to ion. So r²SCAN could have missed a gap that needs such a distortion, or an order of the orbitals or charges."]}, "run_times": {"this_property": ["r²SCAN single point with exchange couplings (10 atoms, 9×9×9 k-mesh, spin-polarised): 3.6 min on 4 vCPUs (Intel Xeon).", "UppASD, classical Heisenberg Monte Carlo temperature scan with the model's ground state and spin waves (1 spin and 214 couplings per cell, supercells of some thousands of spins): 2.9 min on 2 vCPUs (AMD EPYC).", "Together these used 20 vCPU-minutes."]}}